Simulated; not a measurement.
{"material": "amorphous Ge₃₇Sb₁₄Te₄₉", "family": "selector and phase-change alloys", "design": {"base": "Te", "second": "Sb", "second_percent": 14, "third": "Ge", "third_percent": 37, "fourth": null, "fourth_percent": 0}, "nominal_atomic_percent": {"Ge": 37.0, "Sb": 14.0, "Te": 49.0}, "method": "One cell of this glass, which learned potentials quenched from the melt and DFT then relaxed. One cell's values scatter about the glass's. The melts were cooled under a load, which was chosen to bring six trial glasses near their measured densities. So fast a quench leaves more disorder than a real glass has, and the composition may really crystallise or unmix. VASP then calculated the cells in r²SCAN+rVV10 at one k-point, without spin. A cell counts as relaxed if no force is over 0.15 eV/Å. A learned potential proposes how the ions follow a strain or a field, and directions in which it slides are pinned. That can leave one cell's modulus a fifth too high. The moduli are Voigt's averages, an upper bound. Neighbours are counted within 0.4 Å of the sum of their covalent radii but not across four-membered rings, and their means are over the atoms. The mean bond length averages each kind of bond's median. The formation energy is from the elements' crystals and molecules, whose runs had their own cutoff and k-meshes, with no correction. The electrons' responses are plain r²SCAN's. The spectrum is of independent electrons on a finer mesh, with the empty bands raised by HSE06's shift. Tauc's line is fitted where α is 100,000 to 400,000 per cm. The index is at 1550 nm, from that spectrum alone. The index leaves out the defects' absorption, below the Tauc gap or under 0.25 eV in r²SCAN. A nearly gapless cell's index can be a fifth from the others'.", "check_against_measurements": {"summary": "Against measurements on chalcogenide films and glasses, this method's mean error, and its root-mean-square error in a change, were: density 3% low and 4% (32 cases, and 1 with no value); Young's modulus 14% low and 20% (32 cases); index 7% high and 11% (18 cases); dielectric constant κ 4% high and 24% (8 cases, and 2 with no value); Tauc gap 22% low and 29% (27 cases). Over amorphous materials of all sorts, they were 1% high and 2% for 50 bond lengths, and 1% high and 13% for 53 coordination numbers. Between like materials the Tauc gap did no better than predicting no change. There were too few cases to judge dielectric constant κ. No formation energy or thermal conductivity was compared.", "properties": {"density": {"bar": "met", "least_change_taken_as_resolved": "10%"}, "Young's modulus": {"bar": "missed, with an error in a change of 20%, against a bar of 13% and 44% for predicting no change", "least_change_taken_as_resolved": "22%"}, "refractive index": {"bar": "missed, with an error in a change of 11%, against a bar of 3.5% and 22% for predicting no change", "least_change_taken_as_resolved": "13%"}, "mean bond length": {"bar": "missed, with an error in a change of 2.7% among films, against a bar of 2% and 22% for predicting no change", "least_change_taken_as_resolved": "4%"}, "mean coordination number": {"bar": "missed, with an error in a change of 13% (15% among films), against a bar of 10% and 69% for predicting no change", "least_change_taken_as_resolved": "17%"}}, "failed": {"Tauc gap, between like materials": "an error in a change of 29%, against a bar of 9% and 24% for predicting no change"}}, "doubts": ["Its gap in r²SCAN is under 0.25 eV on the spectrum's finer mesh, and defect levels often inflate such a cell's ε∞, which here is 23.6."], "atoms_in_the_cell": {"Ge": 37, "Sb": 14, "Te": 49}, "density_g_per_cm3": 5.66, "youngs_modulus_gpa": 30.226, "mean_coordination": 3.04, "mean_bond_length_angstrom": 2.727, "formation_energy_ev_per_atom": 0.057, "refractive_index": 5.067, "tauc_gap_ev": 0.369, "bulk_modulus_gpa": 23.664, "shear_modulus_gpa": 11.742, "electronic_dielectric_constant": 23.643, "hse06_gap_between_levels_at_gamma_ev": 0.548, "failures": [], "structure_from_the_learned_potential": {"cubic_cell_side_angstrom": 14.537, "positions_angstrom": {"Ge": [[13.131, 10.745, 13.88], [13.955, 9.235, 1.03], [7.4, 3.916, 4.267], [3.378, 13.932, 2.657], [3.929, 5.32, 7.349], [10.637, 9.246, 6.558], [0.561, 0.782, 5.083], [2.547, 3.245, 10.085], [13.468, 4.604, 9.366], [10.79, 4.612, 11.397], [13.36, 7.273, 12.151], [6.128, 12.995, 14.429], [1.792, 8.587, 4.176], [3.274, 0.981, 13.87], [0.553, 1.781, 7.311], [0.595, 2.239, 1.712], [11.779, 5.611, 5.339], [9.449, 11.347, 8.855], [11.051, 1.99, 4.189], [0.495, 11.312, 7.228], [11.861, 11.746, 9.284], [10.959, 2.465, 6.623], [4.043, 13.012, 6.711], [2.758, 2.851, 7.663], [7.335, 9.827, 5.704], [12.509, 7.627, 4.018], [4.874, 3.425, 10.834], [0.347, 9.208, 11.094], [4.351, 0.954, 7.579], [7.592, 2.662, 8.169], [0.275, 3.641, 12.948], [10.751, 10.934, 2.687], [8.736, 2.606, 0.955], [3.946, 5.756, 3.783], [11.565, 4.209, 3.238], [9.992, 1.024, 10.74], [2.38, 6.838, 8.754]], "Sb": [[13.332, 3.707, 6.888], [12.861, 3.862, 0.765], [5.365, 10.411, 3.967], [1.634, 5.006, 5.235], [6.088, 7.531, 11.402], [1.142, 5.407, 10.773], [3.233, 10.743, 13.192], [5.295, 4.108, 13.428], [8.285, 9.194, 14.501], [9.709, 12.237, 12.939], [0.626, 10.731, 2.907], [6.139, 9.18, 8.017], [14.32, 0.084, 9.252], [7.636, 5.844, 13.277]], "Te": [[5.246, 3.987, 2.383], [9.726, 0.642, 8.043], [5.696, 11.88, 8.7], [5.351, 0.688, 1.22], [6.298, 10.104, 12.681], [9.389, 4.545, 6.599], [4.231, 13.256, 12.361], [3.476, 9.906, 6.071], [12.782, 13.043, 7.181], [5.79, 1.108, 9.879], [13.344, 9.619, 8.913], [0.659, 7.493, 14.191], [5.941, 5.047, 9.053], [0.482, 11.666, 12.268], [3.58, 7.853, 2.311], [8.488, 3.531, 11.139], [2.229, 3.802, 0.233], [3.809, 6.412, 12.658], [8.113, 12.912, 10.427], [2.779, 9.18, 9.943], [11.174, 1.763, 0.09], [5.8, 6.283, 5.569], [3.339, 11.314, 1.445], [11.564, 9.346, 12.372], [12.951, 0.246, 3.637], [8.716, 1.208, 3.311], [0.155, 6.342, 3.104], [0.458, 7.172, 7.067], [6.731, 7.191, 1.125], [6.212, 1.793, 5.952], [5.698, 13.188, 4.493], [8.817, 8.855, 9.206], [1.394, 1.439, 11.575], [1.688, 12.99, 5.13], [1.93, 12.81, 9.114], [11.227, 5.783, 13.675], [11.786, 12.555, 0.641], [9.276, 4.995, 2.314], [12.395, 2.609, 10.903], [11.475, 8.416, 1.643], [9.017, 8.055, 4.779], [9.234, 11.668, 6.223], [8.08, 11.225, 1.875], [11.916, 13.369, 11.362], [13.061, 9.989, 4.992], [11.525, 6.342, 9.557], [8.213, 0.009, 13.516], [1.167, 14.388, 0.63], [2.382, 2.168, 3.781]]}}, "structure_relaxed_by_dft": {"cubic_cell_side_angstrom": 14.617, "positions_angstrom": {"Ge": [[13.079, 10.754, 13.924], [13.923, 9.235, 0.982], [7.696, 3.948, 4.032], [3.474, 14.032, 2.809], [4.153, 5.936, 7.342], [10.736, 9.359, 6.481], [0.553, 0.676, 5.208], [2.594, 3.376, 10.156], [13.858, 5.121, 9.115], [10.962, 4.527, 11.294], [13.353, 7.273, 12.194], [6.168, 13.02, 14.503], [1.855, 8.803, 3.696], [3.38, 0.961, 13.99], [0.387, 1.559, 7.494], [0.576, 2.235, 1.744], [11.933, 5.673, 5.469], [9.456, 11.304, 8.931], [11.267, 2.046, 4.188], [0.372, 11.302, 7.28], [11.851, 11.807, 9.366], [11.063, 2.482, 6.629], [3.868, 13.189, 6.892], [2.479, 2.796, 7.775], [7.34, 9.839, 5.741], [12.534, 7.797, 4.14], [4.987, 3.501, 10.755], [0.38, 9.32, 11.264], [4.268, 1.076, 7.486], [7.607, 2.654, 8.021], [0.365, 3.529, 12.992], [10.622, 10.851, 2.786], [8.933, 2.534, 0.864], [4.037, 5.784, 3.746], [11.754, 4.336, 3.267], [10.119, 1.136, 10.754], [2.578, 7.059, 9.115]], "Sb": [[13.499, 3.63, 6.893], [13.031, 3.937, 0.768], [5.367, 10.374, 3.969], [2.009, 4.775, 5.861], [5.958, 7.58, 11.478], [1.306, 5.532, 11.077], [3.173, 10.739, 13.434], [5.452, 4.021, 13.435], [8.245, 9.277, 0.048], [9.631, 12.228, 12.923], [0.506, 10.934, 2.733], [6.234, 9.138, 8.077], [14.384, 14.563, 9.499], [7.685, 5.881, 13.231]], "Te": [[5.349, 4.067, 2.251], [9.76, 0.663, 8.023], [5.66, 11.905, 8.675], [5.434, 0.608, 1.275], [6.233, 10.096, 12.801], [9.434, 4.535, 6.361], [4.131, 13.216, 12.452], [3.119, 9.631, 5.893], [12.817, 13.107, 7.289], [5.768, 1.131, 9.736], [13.388, 9.712, 9.092], [0.441, 7.33, 14.341], [6.083, 5.123, 8.955], [0.438, 11.801, 12.491], [3.682, 7.868, 2.069], [8.58, 3.595, 11.161], [2.307, 3.709, 0.268], [3.836, 6.335, 12.952], [8.032, 12.83, 10.41], [2.87, 9.452, 10.192], [11.44, 1.722, 0.229], [5.943, 6.575, 5.464], [3.389, 11.513, 1.585], [11.568, 9.354, 12.364], [13.111, 0.24, 3.598], [8.839, 1.365, 3.382], [0.262, 6.688, 3.627], [0.432, 7.091, 7.55], [6.803, 7.115, 1.136], [6.043, 1.984, 5.827], [5.61, 13.159, 4.667], [8.834, 8.794, 9.225], [1.545, 1.399, 11.571], [1.677, 12.945, 5.16], [1.935, 12.828, 9.143], [11.354, 5.753, 13.593], [11.66, 12.46, 0.683], [9.492, 5.033, 2.166], [12.507, 2.522, 10.79], [11.479, 8.409, 1.71], [9.111, 8.199, 4.691], [9.193, 11.704, 6.315], [7.888, 11.287, 1.955], [11.833, 13.446, 11.451], [13.062, 10.277, 4.904], [11.508, 6.291, 9.449], [8.258, 14.598, 13.575], [1.221, 14.484, 0.645], [2.289, 2.27, 3.938]]}}, "run_times": ["melt and quench on a learned NEP in LAMMPS, and an anneal on PET-MAD-S 1.6, 6 runs (100 atoms): 1,048 to 1,303 s each on 4 vCPUs (AMD EPYC).", "r²SCAN+rVV10 relaxation in VASP, 6 runs (100 atoms): 681 to 1,806 s each on 16 vCPUs (AMD EPYC, Intel Xeon).", "r²SCAN response to a field in VASP, with no result, 3 runs: 138 to 4,978 s each on 16 vCPUs (AMD EPYC).", "r²SCAN+rVV10 elastic constants in VASP, 6 runs (100 atoms): 1,030 to 5,155 s each on 16 vCPUs (AMD EPYC).", "HSE06 levels in VASP, 4 runs (100 atoms): 179 to 328 s each on 16 vCPUs (AMD EPYC, Intel Xeon).", "r²SCAN optical spectrum in VASP, 4 runs (100 atoms): 511 to 1,042 s each on 16 vCPUs (AMD EPYC, Intel Xeon).", "r²SCAN response to a field in VASP (100 atoms): 3,881 s on 16 vCPUs (AMD EPYC).", "r²SCAN+rVV10 force constants in VASP (100 atoms): 538 s on 16 vCPUs (Intel Xeon)."]}